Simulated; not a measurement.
{"formula": "RbGaCr2O8", "space_group": "C2/m", "property": "point defect", "of": {"defect": "P on Cr's site"}, "method": {"name": "r²SCAN supercell at one k-point, searched from several starting structures in PBEsol, corrected for its size, and set against HSE06's band edges", "program": "VASP 6.6.1, with our DFT code for the band edges and the permittivity, and pydefect 0.10.1 for the correction", "known_error": "Twenty-four acceptors' levels were 0.26 eV from measured ones on average, and mostly too deep; formation energies were 0.5 eV off for Schottky and Frenkel pairs, nearly all in halides, and a like calculation of neutral oxygen vacancies was 0.8 eV off."}, "notes": ["Charges from +1 to −1 were calculated, in a supercell of 48 atoms whose images lie 9.7 Å apart. There, at one mean-value k-point, away from Γ, VASP relaxed ten defect structures with PBEsol, and then, with r²SCAN, the best at each charge that the defect held. A relaxation stops, often at its first step in the second functional, once it is predicted to gain under 4 meV more in the first or 8 meV in the second, and that gain is counted. One that runs out of steps may have up to 50 meV left. The size correction (after Kumagai and Oba) uses a static permittivity of 5.4 to 9.1 by axis.", "Only the nearest neighbours are listed, so longer bonds may be left out. In such a compound of Cr, HSE06's gap may be too wide as well as too narrow, and the levels' depths err with it. The edges' error also passes into the formation energies of charged states, and of those with a shallow or localised carrier.", "The remaining notes are on the crystal's structure and ground state.", "In a chromate or an alkali metal's vanadate, the gap in r²SCAN can be too wide, as four were by 15 to 23% in our tests."], "caution": "Some of these results are doubtful; see the notes after them.", "structure": {"cell": {"a": 8.59, "b": 5.442, "c": 8.035, "beta": 95.94}, "sites": [["Rb", "2a", 0, 0, 0], ["Ga", "2c", 0, 0, 0.5], ["Cr", "4i", 0.3771, 0, 0.695], ["O", "4i", 0.2278, 0, 0.5518], ["O", "4i", 0.3231, 0, 0.8794], ["O", "8j", 0.0159, 0.2491, 0.327]], "relaxed_in": "r²SCAN", "starting_structure": "a calculated one from the Materials Cloud three-dimensional crystals database, as copied in the data set Massive Atomic Diversity"}, "values": {"host_band_gap_eV": 3.76, "stable_charges": [0, -1], "transition_levels": [{"charges": "0/-1", "above_valence_band_eV": 1.55, "below_conduction_band_eV": 2.22}], "formation_energy_with_fermi_level_at_valence_band_top_eV": {"+1": 1.71, "0": 1.48, "-1": 3.03}, "formation_energy_with_fermi_level_in_mid_gap_eV": 1.15, "growth_for_these_energies": {"chemical_potentials_from_elements_at_0_K_eV": {"P": -7.25, "Cr": -5.53}, "in_equilibrium_with": ["solid Ga₂O₃ from the Materials Project", "solid Rb₂Cr₂O₇ from the Materials Project", "solid RbCr₃O₈ from the Materials Project", "solid Ga₃O₃(PO₄) from the Materials Project"]}, "unpaired_electrons": {"0": 1, "-1": 0}, "capture_of_a_carrier": {"charge_before": 0, "captures": "electron", "zero_phonon_line_eV": 2.22, "relaxation_energy_eV": 0.88, "mean_phonon_energy_meV": 73, "huang_rhys_factor": 12.0, "classical_barrier_to_nonradiative_capture_eV": 0.5, "emission_peak_if_radiative_eV": 1.33, "emission_width_at_300_K_eV": 0.64}}, "ground_state": {"method": "r²SCAN", "program": "our DFT code", "energy_above_hull_meV_per_atom": 0, "magnetic_order": "none"}, "notes_on_the_results": {"notes": ["Aligned by the mean electrostatic potential, HSE06's valence-band top lies 0.67 eV below r²SCAN's, and its conduction-band bottom 0.44 eV above r²SCAN's, whose gap is 2.65 eV with the supercell's settings. Unless it is said below, a deep level stays put while those edges move, so its depth changes by that edge's shift.", "No positive state was found to be stable in the gap (though the crossing (+1/0) lies only 0.23 eV inside the valence band).", "At a charge of −1, it has 4 O at 1.50 to 1.56 Å, where Cr had 4 O at 1.60 to 1.67 Å. At a charge of 0, with one unpaired electron and 68% of the atoms' spin on two O, it has 4 O at 1.51 to 1.55 Å, where Cr had 4 O at 1.60 to 1.67 Å.", "At a charge of +1 it or the atoms near it can rearrange, but the best such structure that was found misses being stable by 0.23 eV where it comes nearest: it has 4 O at 1.48 to 1.61 Å, where Cr had 4 O at 1.60 to 1.67 Å, and lies 0.3 Å off the site, and one O atom has moved 0.7 Å off its site, and two O have formed a bond of 1.58 Å.", "By these energies the crystal can't form from O₂ at 1000 K and 1 bar (−1.10 eV for O), so the growth that needs the least of that gas is taken, whether or not it is the best.", "At a charge of 0 the defect can capture an electron from the conduction-band bottom, which frees 2.22 eV. The atoms then move, by 3.5 amu^½ Å in mass-weighted distance, and give 0.88 eV to phonons, so the emission peaks at 1.33 eV. Of that relaxation, 0.39 eV is the correction for the cell's size, mostly for the ions' polarisation beyond it. The motion and its forces are only those within the cell. By the forces that set off that motion, the phonons' mean energy is 73 meV, and so the Huang–Rhys factor is 12. That makes the band 0.60 eV wide at half its height in the cold, and 0.64 eV at 300 K. The two states' parabolas cross 0.50 eV up, which is the classical barrier to capture without light. Any error in HSE06's gap passes into these energies. Stiff modes rule the phonons' mean energy, so the Huang–Rhys factor is a lower bound. The electron is taken from its band's edge, though by this method it first traps itself in this crystal, by 0.55 eV, which would lower the zero-phonon line by as much. In our tests in GaN, this method's emission peaks were 0.15 to 0.9 eV too low.", "With the Fermi level less than 0.73 eV below the conduction-band bottom its energy is below zero, so it would form until it had pushed the Fermi level back."]}, "run_times": {"this_property": ["Our DFT code, r²SCAN single point (12 atoms, 48 k-points): 9 s on 4 vCPUs (Intel Xeon).", "Our DFT code, HSE06 single point with band energies (12 atoms, 63 k-points, bands at 5 k-points): 86 s on 16 vCPUs (AMD EPYC).", "Our DFT code, r²SCAN single point with band energies (12 atoms, 108 k-points, bands at 4 k-points): 12 s on 4 vCPUs (Intel Xeon).", "Our DFT code, r²SCAN DFPT Γ-point phonons, permittivity and Born charges with their ground state (12 atoms, 96 k-points, further k-points of its own for the field's response): 29 s on 16 vCPUs (AMD EPYC).", "pydefect, finite-size charge corrections, 11 runs: 2 s each on 4 vCPUs (AMD EPYC), summing to 22 s.", "Its runs, timed or not, include those on the perfect crystal, and any on an element, but not those behind its hull of competing phases."]}}